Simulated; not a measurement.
{"material": "amorphous SiO₂/largely crystalline HfO₂ with an oxide layer of 75% Sr and 25% Ge", "family": "dipole layers between amorphous silica and largely crystalline hafnia", "design": {"dopant": "Ge", "codopant": "Sr", "share": 75}, "added_cations_1e14_per_cm2": {"Ge": 1.81, "Sr": 5.44}, "method": "Learned potentials made this structure. NEP89 quenched the two films, and PET-MAD relaxed them, and then, with every mass set to 25 u, melted the middle of the stack at 5000 K, held it at 3200 K for 4.5 ps, cooled it to 1400 K in 9 ps and then to 100 K, and relaxed it. r²SCAN at 500 eV (PAW, Γ point, dipole correction) then relaxed it for up to 12 steps, towards 0.12 eV/Å. Atoms tagged 0 stayed where the potentials put them, and those tagged 2 moved as one body. The undoped stacks' and crystalline oxides' values were calculated beforehand in the DFT code, with the same PAW files. A threshold shift is the vacuum step of a blank, which is the same stack with a layer of HfO₂, less this stack's.", "check_against_measurements": "This method missed its check: for six elements, differences between mean shifts were 0.32 V off, where 0.25 was allowed and predicting no change gives 0.44. That supports a large change's direction, and not its size. The other quantities are unchecked. No measured shift was compared for Ge. Measured with Sr alone, in other stacks: the most negative of five caps of unknown dose (Kirsch et al., Applied Physics Letters, 2008), whose shifts were 0.25 to 0.6 V in size (Sivasubramani et al., VLSI Symposium 2007).", "limits": "There is no silicon channel, gate metal or fixed charge, and the layer was put at the interface by hand. The potentials have no explicit long-range electrostatics. PET-MAD's energies favour large dipoles more than r²SCAN's do, so it probably exaggerates differences between layers. The slab's free faces can set its gap. The melt's height is fixed by an assumed volume for each oxide, which the added thickness mostly repeats.", "note": "This is one small glass. Its step scatters from glass to glass by 0.6 to 1.2 V, depending on the layer, so only the mean of many is a prediction. A state's shares are as the DFT code divides it among the atoms, and another division would give other shares.", "zero_of_the_shifts": "The blank only adds HfO₂ to HfO₂, which should shift nothing, yet its vacuum step lies 0.26 ± 0.05 V from that of the stack with no layer, for an unknown cause. So the zero of these shifts is unsure by about that much, and those from the blank were mostly more negative than the measured ones.", "threshold_shift_of_all_cells_V": {"mean": -0.923, "standard_error": 0.083, "cells": 128, "mean_from_the_stack_with_no_layer": -0.659}, "r2SCAN": {"vacuum_step_hafnia_less_silica_eV": -0.512, "slab_gap_eV": 3.759, "highest_filled_state_shares": {"O": 0.94, "Si": 0.0, "Hf": 0.05, "Ge": 0.0, "Sr": 0.01}, "lowest_empty_state_shares": {"O": 0.42, "Si": 0.01, "Hf": 0.56, "Ge": 0.01, "Sr": 0.01}, "threshold_shift_V": -0.905, "largest_force_left_eV_per_angstrom": 0.053, "dopants": {"Ge": {"effective_coordination_number": 4.41, "oxygen_bond_angstrom": 1.799, "share_of_its_oxygens_on_Si": 0.38, "share_of_its_oxygens_on_Hf": 0.5}, "Sr": {"effective_coordination_number": 5.74, "oxygen_bond_angstrom": 2.566, "share_of_its_oxygens_on_Si": 0.46, "share_of_its_oxygens_on_Hf": 0.57}}, "Si_O_Si_bridges": 43, "oxygens_on_one_Si": 10, "O_O_bonds": 0}, "structure_from_the_learned_potentials": {"cell_angstrom": [10.5, 10.5, 29.0], "elements": "O O O O O O Si O O O O O Si Si O O Si O O Si O O Si Si O O O Si O Si Si O O O O O Si O O O Si O O Si Si Si O Si Si Si Si Si O O Si Si O O O O O Si O O Si O O O O O O O Hf O Hf Hf O Hf Hf Hf O Hf O O O O O O O Hf Hf O Hf Hf O O O O Hf O O O Hf O O O O Hf O O O O O Hf O O O Hf Hf Hf O Hf O O O Hf Hf O O O O O O O O O O Hf Hf O O O Hf O O O O Ge O Sr Sr O O Sr Sr O O Sr Sr Ge O O", "tags": "110111010000111101000011111101010110011010100010111110011111100110000001211121212222122121212111212211212112111221112111122221221122122221211122111111111111111111", "positions_angstrom": [[2.211, 2.522, 12.482], [2.6, 0.082, 12.571], [5.738, 10.232, 6.213], [6.144, 8.334, 10.113], [2.807, 4.977, 11.733], [4.059, 1.399, 10.789], [6.43, 6.566, 7.441], [8.298, 6.449, 13.885], [1.25, 0.537, 7.326], [0.655, 1.933, 5.205], [3.642, 8.702, 6.651], [6.142, 5.999, 8.963], [5.687, 3.119, 12.823], [5.241, 7.008, 9.898], [10.043, 1.4, 9.045], [4.583, 9.235, 11.919], [0.728, 7.141, 7.842], [2.161, 1.82, 9.417], [9.621, 7.134, 5.295], [8.644, 1.46, 8.18], [10.139, 5.967, 7.599], [3.02, 0.403, 5.533], [4.005, 5.691, 12.534], [7.819, 9.445, 13.815], [0.287, 6.705, 14.383], [8.399, 1.97, 11.54], [10.062, 7.002, 11.848], [1.631, 4.076, 12.418], [0.461, 9.756, 5.1], [6.072, 9.466, 11.251], [0.999, 1.764, 8.362], [4.865, 6.442, 11.368], [2.16, 6.698, 7.189], [0.836, 7.309, 9.46], [6.155, 3.065, 11.27], [4.944, 6.432, 6.726], [1.363, 0.512, 5.709], [7.572, 2.314, 9.092], [0.638, 9.969, 17.11], [7.773, 0.113, 7.954], [3.353, 0.703, 9.499], [8.379, 9.39, 5.783], [9.629, 2.72, 13.812], [7.14, 9.61, 6.84], [4.124, 10.233, 6.59], [3.674, 7.267, 7.362], [7.138, 9.176, 12.385], [10.28, 2.947, 6.19], [0.538, 8.018, 10.906], [9.635, 7.272, 13.416], [2.989, 9.305, 11.585], [7.138, 1.873, 10.61], [0.34, 3.95, 11.536], [0.056, 8.493, 7.246], [9.87, 8.713, 5.794], [3.407, 1.487, 12.283], [10.496, 9.482, 10.883], [2.032, 8.028, 11.743], [5.014, 4.548, 13.156], [6.949, 3.002, 13.848], [8.265, 2.283, 15.97], [9.252, 5.818, 6.243], [8.962, 2.128, 6.728], [6.392, 0.416, 10.609], [8.288, 2.089, 14.386], [9.746, 4.379, 5.599], [3.961, 7.389, 8.957], [6.796, 8.162, 7.504], [7.65, 5.815, 6.648], [4.055, 0.388, 8.084], [0.745, 3.134, 7.506], [2.823, 9.784, 10.034], [5.272, 6.7, 22.37], [0.522, 7.34, 18.067], [5.178, 0.464, 18.282], [8.616, 5.521, 18.617], [5.272, 2.816, 23.843], [6.972, 8.518, 19.645], [3.522, 4.112, 23.473], [1.775, 0.529, 18.454], [1.772, 2.817, 23.845], [7.023, 9.364, 23.471], [0.022, 0.334, 22.085], [7.022, 2.863, 21.889], [6.688, 4.481, 18.612], [5.275, 8.069, 23.841], [5.272, 0.009, 23.895], [3.426, 9.751, 18.111], [3.52, 2.862, 21.888], [1.93, 5.703, 18.476], [3.522, 9.363, 23.471], [8.852, 9.37, 19.499], [7.02, 4.113, 23.473], [0.029, 3.07, 19.732], [8.548, 5.337, 16.576], [1.754, 1.691, 20.246], [3.522, 0.335, 22.081], [8.826, 1.667, 20.241], [8.77, 6.699, 22.371], [0.026, 8.113, 21.884], [0.018, 4.724, 18.337], [6.529, 9.479, 17.936], [0.022, 9.36, 23.472], [3.357, 1.82, 18.21], [3.523, 5.585, 22.084], [9.25, 8.227, 16.294], [5.188, 9.576, 20.047], [1.772, 6.699, 22.369], [0.275, 1.941, 18.077], [1.784, 4.217, 19.932], [3.898, 4.575, 18.544], [8.773, 8.068, 23.842], [8.772, 0.01, 23.9], [7.184, 2.794, 19.808], [1.925, 5.398, 16.408], [3.54, 7.121, 18.175], [0.023, 2.86, 21.891], [7.638, 6.963, 15.872], [10.47, 8.292, 19.836], [3.411, 3.015, 19.789], [6.915, 8.738, 14.944], [5.273, 1.45, 22.37], [3.523, 8.112, 21.886], [1.772, 5.258, 23.896], [5.272, 5.259, 23.898], [5.319, 6.026, 18.246], [1.772, 1.449, 22.373], [8.774, 2.818, 23.846], [8.759, 4.11, 20.017], [6.822, 1.721, 18.207], [8.768, 5.259, 23.899], [7.021, 5.585, 22.083], [1.822, 6.942, 20.224], [7.026, 8.114, 21.885], [1.772, 8.067, 23.84], [7.025, 0.337, 22.083], [1.773, 0.008, 23.898], [3.484, 8.446, 19.735], [0.021, 4.113, 23.475], [1.604, 9.532, 19.852], [5.337, 6.987, 20.1], [8.939, 6.855, 20.2], [8.774, 1.45, 22.374], [0.02, 5.585, 22.085], [1.986, 7.967, 15.647], [4.664, 1.908, 13.215], [3.455, 6.562, 13.821], [0.487, 8.308, 16.547], [1.578, 4.555, 13.983], [0.028, 1.144, 11.816], [5.949, 2.974, 16.321], [5.702, 6.383, 16.28], [8.015, 0.524, 14.06], [8.701, 4.419, 12.117], [10.444, 3.764, 15.984], [5.227, 2.001, 20.209], [5.058, 0.695, 16.351], [8.661, 0.257, 17.392], [4.474, 8.834, 15.836], [1.953, 6.215, 14.826], [7.256, 7.05, 18.196], [9.344, 8.861, 13.649]]}, "structure_after_r2SCAN": {"cell_angstrom": [10.5, 10.5, 29.0], "elements": "O O O O O O Si O O O O O Si Si O O Si O O Si O O Si Si O O O Si O Si Si O O O O O Si O O O Si O O Si Si Si O Si Si Si Si Si O O Si Si O O O O O Si O O Si O O O O O O O Hf O Hf Hf O Hf Hf Hf O Hf O O O O O O O Hf Hf O Hf Hf O O O O Hf O O O Hf O O O O Hf O O O O O Hf O O O Hf Hf Hf O Hf O O O Hf Hf O O O O O O O O O O Hf Hf O O O Hf O O O O Ge O Sr Sr O O Sr Sr O O Sr Sr Ge O O", "tags": "110111010000111101000011111101010110011010100010111110011111100110000001211121212222122121212111212211212112111221112111122221221122122221211122111111111111111111", "positions_angstrom": [[2.346, 2.48, 12.592], [2.776, 0.068, 12.599], [5.738, 10.232, 6.213], [6.179, 8.373, 10.077], [3.107, 4.842, 11.749], [4.129, 1.461, 10.774], [6.43, 6.566, 7.441], [8.682, 6.376, 13.906], [1.25, 0.537, 7.326], [0.655, 1.933, 5.205], [3.642, 8.702, 6.651], [6.142, 5.999, 8.963], [5.907, 3.087, 12.862], [5.275, 7.04, 9.88], [10.046, 1.384, 9.025], [4.758, 9.224, 11.998], [0.728, 7.141, 7.842], [2.145, 1.756, 9.444], [9.621, 7.134, 5.295], [8.644, 1.46, 8.18], [10.139, 5.967, 7.599], [3.02, 0.403, 5.533], [4.264, 5.634, 12.533], [8.089, 9.404, 13.755], [0.682, 6.85, 14.344], [8.577, 1.963, 11.479], [10.308, 6.959, 11.826], [1.846, 4.052, 12.418], [0.461, 9.756, 5.1], [6.217, 9.451, 11.273], [0.999, 1.764, 8.362], [5.023, 6.457, 11.359], [2.16, 6.698, 7.189], [0.923, 7.295, 9.438], [6.317, 3.056, 11.299], [4.944, 6.432, 6.726], [1.363, 0.512, 5.709], [7.592, 2.322, 9.084], [1.142, 9.94, 17.106], [7.773, 0.113, 7.954], [3.408, 0.715, 9.521], [8.379, 9.39, 5.783], [9.874, 2.709, 13.721], [7.14, 9.61, 6.84], [4.124, 10.233, 6.59], [3.674, 7.267, 7.362], [7.338, 9.124, 12.351], [10.28, 2.947, 6.19], [0.741, 8.002, 10.899], [9.955, 7.255, 13.402], [3.17, 9.29, 11.63], [7.266, 1.871, 10.626], [0.597, 3.955, 11.471], [0.056, 8.493, 7.246], [9.87, 8.713, 5.794], [3.56, 1.489, 12.307], [10.726, 9.476, 10.876], [2.237, 7.989, 11.724], [5.322, 4.555, 13.182], [7.18, 2.918, 13.865], [8.638, 2.232, 15.923], [9.252, 5.818, 6.243], [8.962, 2.128, 6.728], [6.502, 0.423, 10.667], [8.568, 2.047, 14.343], [9.746, 4.379, 5.599], [3.961, 7.389, 8.957], [6.796, 8.162, 7.504], [7.65, 5.815, 6.648], [4.055, 0.388, 8.084], [0.745, 3.134, 7.506], [3.013, 9.77, 10.084], [5.826, 6.674, 22.335], [0.977, 7.286, 18.043], [5.728, 0.401, 18.258], [9.153, 5.491, 18.603], [5.826, 2.79, 23.809], [7.515, 8.472, 19.626], [4.076, 4.086, 23.439], [2.312, 0.499, 18.424], [2.326, 2.791, 23.811], [7.577, 9.338, 23.436], [0.576, 0.308, 22.05], [7.576, 2.837, 21.854], [7.221, 4.443, 18.603], [5.829, 8.043, 23.806], [5.826, -0.017, 23.861], [3.952, 9.704, 18.087], [4.074, 2.836, 21.854], [2.444, 5.655, 18.436], [4.076, 9.337, 23.436], [9.385, 9.343, 19.477], [7.574, 4.087, 23.438], [0.563, 3.037, 19.696], [9.07, 5.335, 16.555], [2.306, 1.656, 20.206], [4.076, 0.309, 22.047], [9.375, 1.639, 20.198], [9.324, 6.673, 22.336], [0.58, 8.087, 21.85], [0.536, 4.674, 18.311], [7.08, 9.425, 17.91], [0.576, 9.334, 23.438], [3.907, 1.779, 18.172], [4.077, 5.559, 22.049], [9.695, 8.261, 16.27], [5.725, 9.526, 20.015], [2.326, 6.673, 22.334], [0.815, 1.917, 18.034], [2.328, 4.179, 19.882], [4.432, 4.516, 18.49], [9.327, 8.042, 23.807], [9.326, -0.016, 23.866], [7.725, 2.758, 19.781], [2.366, 5.341, 16.366], [4.068, 7.076, 18.147], [0.577, 2.834, 21.856], [8.093, 6.945, 15.904], [11.001, 8.274, 19.813], [3.955, 2.969, 19.753], [7.279, 8.665, 14.927], [5.827, 1.424, 22.336], [4.077, 8.086, 21.852], [2.326, 5.232, 23.862], [5.826, 5.233, 23.863], [5.84, 5.975, 18.246], [2.326, 1.423, 22.338], [9.328, 2.792, 23.811], [9.297, 4.08, 19.995], [7.341, 1.683, 18.186], [9.322, 5.233, 23.865], [7.575, 5.559, 22.049], [2.358, 6.908, 20.175], [7.58, 8.088, 21.851], [2.326, 8.041, 23.805], [7.579, 0.311, 22.048], [2.327, -0.018, 23.864], [4.01, 8.403, 19.708], [0.575, 4.087, 23.44], [2.134, 9.5, 19.82], [5.88, 6.941, 20.084], [9.466, 6.833, 20.172], [9.328, 1.424, 22.339], [0.574, 5.559, 22.051], [2.424, 7.917, 15.667], [4.841, 1.902, 13.213], [3.739, 6.528, 13.792], [0.929, 8.291, 16.542], [1.764, 4.594, 13.956], [0.204, 1.129, 11.81], [6.331, 2.961, 16.372], [6.187, 6.308, 16.283], [8.31, 0.488, 13.975], [8.965, 4.42, 12.098], [10.835, 3.682, 15.95], [5.769, 1.962, 20.184], [5.577, 0.631, 16.335], [9.167, 0.226, 17.358], [4.883, 8.755, 15.865], [2.28, 6.206, 14.818], [7.774, 7.009, 18.167], [9.606, 8.838, 13.558]]}, "run_times": ["melt and quench of 2 cells with the learned potential PET-MAD, 64 runs (162 atoms): 2,434 to 6,188 s each on 4 vCPUs (AMD EPYC, Intel Xeon).", "r²SCAN relaxation, 128 runs (162 atoms): 106 to 1,242 s each on 16 vCPUs (AMD EPYC, Intel Xeon).", "HSE06 single point, 4 runs (162 atoms): 413 to 866 s each on 16 vCPUs (AMD EPYC, Intel Xeon)."]}